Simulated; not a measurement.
{"formula": "K2AmF7", "space_group": "C2/c", "property": "magnetic ground state among collinear orders", "method": {"name": "r²SCAN", "program": "dft", "known_error": "On compounds of Ce, Yb and the actinides in our tests, it told rightly whether a magnet has a net moment or is an antiferromagnet in 29 of 41, and gave moments to 30 of 43 that have no magnetic order."}, "notes": ["The moments are spins alone, and a site's is that within a sphere whose radius is about 0.4 of its atom's shortest bond.", "The values with spin–orbit coupling rest on a further run, with no atom moved and the spins started along c. All the others leave it out.", "Nearly all the compounds of Am from which the hull is built are copies of like elements' compounds, so a missing competing phase is likelier than usual.", "A partly filled 5f shell has several states in r²SCAN, and a calculation can end in one that is up to 0.1 eV per atom above the lowest, with another gap and another ranking of the magnetic orders. In our tests against measurement, r²SCAN bound trivalent americium too weakly, by about 0.8 eV for each Am atom, and tetravalent by 0.4. So it can make americium divalent where it really isn't.", "The moments on americium are the spins alone, without the orbital moment, which opposes the spin and is usually as large or larger. The real moments on americium, and their order, may be quite different, or they may vanish.", "r²SCAN puts the filled 5f levels of americium too high and the empty ones too low, so the real gap may be much wider than r²SCAN's, as it was by 1.5 to 2 eV in our tests of three dioxides."], "caution": "Some of these results are doubtful; see the notes after them.", "values": {"magnetic_order": "ferromagnetic", "kind_of_order_is_decided_in_this_method": true, "net_moment_μB_per_formula_unit": 4.0, "magnetisation_T": 0.31, "site_moments_μB": {"Am": 3.7}, "with_spin_orbit": {"sizes_of_spin_moments_μB": {"Am": 3.49}, "net_spin_moment_μB_per_formula_unit": 3.83}, "without_it_on_the_same_k_points": {"sizes_of_spin_moments_μB": {"Am": 3.7}, "net_spin_moment_μB_per_formula_unit": 4.0}, "list_of_orders": [{"order": "parallel spins", "energy_meV_per_magnetic_atom": 0}, {"order": "spins opposed in none of the Am–Am pairs at 4.03 Å, all at 6.27 Å and half at 6.68 Å", "energy_meV_per_magnetic_atom": 0.6}, {"order": "spins opposed in none of the Am–Am pairs at 4.03 Å, half at 6.27 Å and 3/4 at 6.68 Å", "energy_meV_per_magnetic_atom": 0.6}, {"order": "spins opposed in half of the Am–Am pairs at 4.03 Å, none at 6.27 Å and none at 6.68 Å", "energy_meV_per_magnetic_atom": 1.0}, {"order": "spins opposed in all of the Am–Am pairs at 4.03 Å, none at 6.27 Å and none at 6.68 Å", "energy_meV_per_magnetic_atom": 1.9}]}, "structure": {"cell": {"a": 13.586, "b": 6.683, "c": 8.01, "beta": 125.37}, "sites": [["K", "8f", 0.1746, 0.0143, 0.2415], ["Am", "4e", 0, 0.5301, 0.25], ["F", "4e", 0, 0.85, 0.25], ["F", "8f", 0.0795, 0.373, 0.072], ["F", "8f", 0.1074, 0.2721, 0.4264], ["F", "8f", 0.181, 0.392, 0.8683]], "relaxed_in": "r²SCAN", "starting_structure": "a guess, made by putting other elements into another crystal's structure, with its cell estimated from like compounds, by learned potentials and a fit to DFT's volumes"}, "ground_state": {"method": "r²SCAN", "program": "dft", "energy_above_hull_meV_per_atom": 18}, "notes_on_the_results": {"notes": ["By their coarse meshes of k-points, the list's energies can be several meV off.", "This is the lowest state found from ten collinear starts. The list's distances and energies, per Am, are from rougher runs with fewer k-points, on the structure relaxed from parallel spins. With the full k-points, and relaxed only where that promised a gain, the best other state lies 0.7 meV per Am higher. The list leaves out further states, from +1.3 up."]}}